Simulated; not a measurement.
{"formula": "Fr3Cm(PO4)2", "space_group": "P-3m1", "property": "refractive index and optical absorption", "method": {"name": "r²SCAN by independent particles, moved to HSE06's gap, without excitons, local fields, phonons or spin–orbit coupling", "program": "dft", "known_error": "We have no test on magnets, and in our tests on 54 other crystals with direct gaps over 1.2 eV, it missed the refractive index measured below the gap by 3% on average."}, "notes": ["In a magnet one shift for all transitions is crude, and those within an ion's own shell, which colour many such crystals, are missing. If p, d or f levels of Cm form a band edge, spin–orbit coupling mixes them, which can brighten a weak or forbidden transition, though not one that parity forbids, and can shrink the spread between polarisations. r²SCAN misplaces the f levels of Cm, so the transitions from or to them are unreliable.", "Spin–orbit coupling, which is left out, narrows the band gap by an estimated 0.50 eV, and may move the onsets by as much.", "The onsets share the error of HSE06's gap. We have no test on such magnets, and in our tests on four magnetic dioxides of actinides HSE06 missed the measured gap by 0.3 eV on average.", "The remaining notes are on the crystal's structure and ground state.", "Nearly all the compounds of Cm and Fr from which the hull is built are copies of like elements' compounds, so a missing competing phase is likelier than usual.", "The gap in r²SCAN is typically 20 to 30% too narrow, by our tests.", "With spin–orbit coupling a gap in r²SCAN is usually too narrow, so it needn't be nearer the real one than the gap without.", "r²SCAN can choose the wrong magnetic order, or give one to a crystal that really has none."], "caution": "The crystal's structure or ground state is in some doubt; see the notes after the results.", "values": {"refractive_index_at_long_wavelengths": 1.71, "electronic_permittivity": 2.93, "refractive_index_at_589_nm": 1.73, "refractive_index_at_589_nm_by_polarisation": {"across c": 1.74, "along c": 1.71}, "birefringence_at_long_wavelengths": 0.026, "birefringence_at_589_nm": 0.028, "abbe_number": 64, "onset_of_direct_absorption_at_1_per_μm_eV": 6.24, "onset_above_band_gap_eV": 0.65, "onset_of_direct_absorption_at_10_per_μm_eV": 7.31, "direct_absorption_at_589_nm_per_μm": 0, "efficiency_of_an_ideal_solar_cell_0.5_μm_thick_by_direct_absorption_percent": 0.0}, "structure": {"cell": {"a": 5.93, "c": 8.75}, "sites": [["Fr", "1a", 0, 0, 0], ["Fr", "2d", "1/3", "2/3", 0.2304], ["Cm", "1b", 0, 0, 0.5], ["P", "2d", "1/3", "2/3", 0.7088], ["O", "2d", "1/3", "2/3", 0.8832], ["O", "6i", 0.1908, 0.8092, 0.6488]], "relaxed_in": "r²SCAN", "starting_structure": "a guess, made by putting other elements into another crystal's structure, with its cell estimated from like compounds, by learned potentials and a fit to DFT's volumes"}, "ground_state": {"method": "r²SCAN", "program": "dft", "energy_above_hull_meV_per_atom": 9, "magnetic_order": "antiferromagnetic", "kind_of_order_is_decided_in_this_method": false}, "notes_on_the_results": {"notes": ["Every transition is moved up by 1.54 eV, which makes the least direct gap 5.78 eV, as in HSE06. The band gap in HSE06 is 5.59 eV, and without phonons nothing is absorbed between the two.", "The transition across r²SCAN's least direct gap is forbidden or nearly so: its Kane energy 2|p|²/m is under 0.01 eV. The first transition at that point whose mean Kane energy is 1 eV or more lies 1.81 eV higher.", "Direct absorption that is under 1 per μm, but can still matter in a thick piece, begins at the least direct gap of 5.78 eV.", "Some polarisation reaches 1 per μm at 6.19 eV, and at 6.47 eV all of them do, a spread of 0.28 eV. By axis, it is first reached at 6.23 eV across c and 6.31 eV along c.", "Up to 13 eV, the mean ε₂, smoothed by 0.1 eV, has a peak of 2.9 at 10.8 eV.", "The remaining notes are on the crystal's structure and ground state.", "The crystal lies 9 meV per atom above another structure of this formula, one built by analogy with a form of Cs₃GdP₂O₈, in space group P2_1.", "The magnetic order is undecided, since the lowest states are too close to rank with confidence.", "The gap depends on the order: in r²SCAN and on the same k-points, another state, with a net moment of 7.0 μB per formula unit, has a gap that is 0.08 eV narrower.", "The ground state's band edges weren't searched for again with spin–orbit coupling, so its gap with that may be too wide."]}, "run_times": {"this_property": ["HSE06 single point with band energies (28 atoms, 9 k-points, bands at 3 k-points, spin-polarised): 7.0 min on 32 vCPUs (Intel Xeon).", "r²SCAN single point with independent-particle optics, 2 runs (28 atoms, 144 k-points, spin-polarised): 5.6 min (1 k-point for the optics, 80 empty bands) and 50 min (128 empty bands, k·p interpolation between the k-points) on 16 vCPUs (Intel Xeon).", "Together these used 19 vCPU-hours."]}}